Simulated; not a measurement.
{"material": "amorphous SiO₂/largely crystalline HfO₂ with an oxide layer of 50% Nd and 50% U, at 3.6×10¹⁴ cations/cm²", "family": "thinner and thicker dipole layers between amorphous silica and largely crystalline hafnia", "design": {"dopant": "U", "codopant": "Nd", "share": 50, "cations": 4}, "added_cations_1e14_per_cm2": {"Nd": 1.81, "U": 1.81}, "method": "Learned potentials made this structure. NEP89 quenched the two films, and PET-MAD relaxed them, and then, with every mass set to 25 u, melted the middle of the stack at 5000 K, held it at 3200 K for 4.5 ps, cooled it to 1400 K in 9 ps and then to 100 K, and relaxed it. r²SCAN in our DFT code at 500 eV (PAW, Γ point, dipole correction) then relaxed it for up to 12 steps, towards 0.12 eV/Å. Atoms tagged 0 stayed where the potentials put them, and those tagged 2 moved as one body. The undoped stacks' and crystalline oxides' values were calculated beforehand in our DFT code, with the same PAW files. A threshold shift is the vacuum step of a blank, which is the same stack with a layer of HfO₂, less this stack's. The learned potential is poor for open 4f shells, so it melted La in place of Nd, and only the DFT relaxation tells the two apart. There Nd is trivalent, with its 4f electrons held in the core, so their levels are left out of the gap. The blank's layer has as many cations as this one. What HSE06 adds to the blank is taken from a blank with eight. No cell was tested for whether bonds still join the silica to the hafnia.", "check_against_measurements": "At this dose the method failed its check. With La, Al and Y, mean shifts from the blank were 0.165 V off, where predicting no shift gives 0.166, though the three came out in the measured order. From the stack with no layer, which wasn't the check's zero, they were 0.05 V off. The measured values were interpolated or scaled from other doses, and the other elements and quantities are unchecked at this one. No measured shift was compared for Nd. No measured shift was compared for U.", "limits": "There is no silicon channel, gate metal or fixed charge, and the layer was put at the interface by hand. The potentials have no explicit long-range electrostatics. PET-MAD's energies favour large dipoles more than r²SCAN's do, so it probably exaggerates differences between layers. The slab's free faces can set its gap. The melt's height is fixed by an assumed volume for each oxide, which the added thickness mostly repeats.", "note": "This is one small glass. Its step scatters from glass to glass by 0.6 to 1.2 V, depending on the layer, so only the mean of many is a prediction. A state's shares are as our DFT code divides it among the atoms, and another division would give other shares.", "caution": "Some of these results are doubtful; see the notes after them.", "zero_of_the_shifts": "The blank only adds HfO₂ to HfO₂, which should shift nothing, yet its vacuum step lies 0.21 ± 0.05 V from that of the stack with no layer, for an unknown cause. So the zero of these shifts is unsure by about that much, and those from the blank were mostly more negative than the measured ones.", "threshold_shift_of_all_cells_V": {"mean": -0.228, "standard_error": 0.063, "cells": 125, "mean_from_the_stack_with_no_layer": -0.016}, "r2SCAN": {"vacuum_step_hafnia_less_silica_eV": -1.812, "slab_gap_eV": 1.152, "highest_filled_state_shares": {"Si": 0.03, "O": 0.94, "Hf": 0.01, "U": 0.0, "Nd": 0.02}, "lowest_empty_state_shares": {"Si": 0.01, "O": 0.11, "Hf": 0.0, "U": 0.88, "Nd": 0.0}, "threshold_shift_V": 0.234, "largest_force_left_eV_per_angstrom": 0.07, "dopants": {"Nd": {"effective_coordination_number": 4.88, "oxygen_bond_angstrom": 2.342, "share_of_its_oxygens_on_Si": 0.82, "share_of_its_oxygens_on_Hf": 0.27}, "U": {"effective_coordination_number": 5.42, "oxygen_bond_angstrom": 2.08, "share_of_its_oxygens_on_Si": 0.33, "share_of_its_oxygens_on_Hf": 0.67}}, "Si_O_Si_bridges": 43, "oxygens_on_one_Si": 10, "O_O_bonds": 0}, "structure_from_the_learned_potentials": {"cell_angstrom": [10.5, 10.5, 28.0], "elements": "Si O O O O Si O Si O O O O O O O O Si O O O O Si Si O Si Si Si Si O O O O O O O O O Si O O O Si Si O O O Si O Si Si Si Si O O Si O O O O O O O Si Si O O Si Si O Si O O O O O O O Hf O O O O O O Hf Hf Hf Hf Hf Hf Hf O O Hf Hf Hf Hf Hf Hf Hf Hf Hf Hf O O O O O Hf O O O Hf O O Hf O O O O O O O O O O O O O Hf O O Hf O O O O O Hf O O O O O U O Nd Nd O U O O O O O O O", "tags": "0000011001100101111111111000100010000001101111100111010010010100111111102211121211121211122221211111122122122111212211122212221222112222111221121111111111111", "positions_angstrom": [[9.438, 1.567, 7.224], [3.667, 6.087, 7.383], [10.252, 8.343, 5.603], [7.912, 2.169, 7.377], [0.241, 3.894, 8.505], [2.92, 7.912, 13.206], [5.012, 3.939, 13.43], [0.986, 3.529, 7.131], [6.335, 0.138, 7.138], [8.134, 6.648, 12.493], [5.546, 10.496, 11.127], [3.45, 8.221, 8.906], [4.907, 9.695, 5.246], [1.711, 2.133, 10.425], [9.073, 8.654, 8.102], [1.485, 8.426, 13.681], [1.466, 5.56, 11.777], [7.938, 0.894, 10.502], [1.12, 5.628, 10.214], [5.974, 9.648, 13.67], [3.637, 9.15, 12.368], [6.205, 6.731, 10.621], [8.887, 2.843, 13.756], [2.572, 6.627, 12.168], [10.256, 5.057, 9.534], [6.342, 1.71, 7.493], [2.511, 9.424, 8.316], [1.383, 8.343, 5.807], [8.529, 10.251, 12.854], [2.467, 2.821, 7.254], [5.47, 8.047, 7.187], [5.261, 2.635, 6.677], [8.242, 4.27, 13.274], [9.355, 0.16, 6.443], [1.267, 4.969, 6.457], [10.402, 2.577, 6.368], [9.43, 6.233, 8.843], [3.481, 10.419, 5.658], [10.253, 1.352, 8.618], [1.805, 10.287, 9.427], [5.194, 6.432, 9.403], [2.72, 5.62, 6.137], [5.305, 3.828, 11.829], [9.268, 4.617, 10.794], [5.902, 1.749, 9.068], [5.736, 7.822, 11.752], [2.627, 2.816, 11.576], [7.583, 8.795, 5.858], [6.082, 9.27, 6.323], [6.37, 1.28, 10.543], [5.228, 9.336, 12.225], [8.998, 7.688, 9.422], [2.229, 6.995, 5.373], [10.408, 0.309, 11.049], [9.071, 9.065, 6.514], [2.196, 9.582, 5.088], [1.757, 4.037, 12.206], [1.453, 8.596, 7.413], [3.56, 4.339, 5.47], [7.448, 7.392, 9.863], [3.37, 10.364, 7.298], [9.851, 8.124, 10.681], [4.518, 7.212, 8.195], [3.714, 2.834, 6.157], [9.381, 2.185, 12.383], [9.523, 6.273, 15.236], [9.004, 0.76, 11.717], [8.976, 5.318, 12.243], [3.953, 3.554, 10.95], [0.765, 0.938, 9.842], [6.261, 2.551, 11.545], [3.457, 1.497, 5.227], [0.305, 9.853, 20.886], [3.81, 2.079, 21.094], [10.178, 3.318, 14.627], [0.061, 1.098, 17.711], [5.358, 0.698, 18.695], [7.308, 0.607, 22.474], [6.938, 3.861, 17.093], [7.304, 9.853, 20.887], [5.593, 3.379, 19.264], [7.869, 6.659, 18.17], [2.044, 3.334, 19.224], [5.556, 7.014, 22.905], [7.287, 4.822, 18.771], [3.808, 0.605, 22.473], [3.692, 2.48, 14.625], [7.105, 10.015, 18.669], [2.096, 7.277, 17.53], [2.056, 8.444, 21.37], [9.057, 3.197, 21.39], [9.055, 4.571, 22.859], [2.058, 1.757, 22.91], [9.082, 7.465, 16.796], [5.557, 8.444, 21.37], [0.386, 9.937, 18.644], [1.786, 2.066, 17.39], [5.78, 2.318, 17.416], [5.506, 7.28, 17.456], [3.848, 4.672, 18.676], [3.833, 9.851, 18.813], [7.306, 5.863, 22.484], [3.806, 5.864, 22.484], [5.616, 8.631, 19.25], [9.056, 7.012, 22.905], [5.555, 9.818, 22.837], [8.598, 9.131, 15.392], [2.054, 4.571, 22.859], [5.558, 3.196, 21.391], [3.854, 6.052, 17.142], [0.405, 8.623, 17.135], [7.472, 0.944, 17.212], [0.306, 5.863, 22.483], [5.511, 5.891, 18.969], [3.805, 4.604, 20.905], [0.308, 0.607, 22.473], [0.76, 3.803, 17.022], [2.44, 4.072, 14.875], [1.708, 6.55, 15.64], [0.306, 4.605, 20.903], [5.556, 4.572, 22.858], [7.307, 4.605, 20.904], [2.037, 8.612, 19.247], [0.307, 2.082, 21.094], [9.06, 9.816, 22.838], [2.055, 7.013, 22.903], [3.894, 3.13, 17.212], [3.807, 7.327, 21.088], [0.306, 7.326, 21.086], [9.057, 8.442, 21.37], [10.492, 6.242, 17.685], [9.077, 3.845, 19.237], [2.059, 3.196, 21.39], [9.058, 1.756, 22.912], [7.306, 7.326, 21.087], [7.309, 2.081, 21.095], [3.104, 1.902, 12.821], [4.063, 7.322, 14.176], [0.416, 4.663, 18.815], [5.56, 1.756, 22.912], [2.058, 9.818, 22.838], [2.153, 5.869, 18.985], [8.971, 9.187, 18.991], [3.802, 9.852, 20.885], [0.7, 5.001, 15.162], [0.067, 5.767, 12.717], [9.857, 8.365, 12.988], [5.996, 6.21, 13.942], [3.766, 8.558, 17.297], [7.133, 0.009, 15.251], [6.669, 6.796, 15.935], [2.328, 0.584, 18.651], [5.398, 1.441, 15.512], [6.521, 9.157, 16.943], [6.072, 5.257, 11.409], [7.939, 1.84, 14.573], [2.456, 1.411, 15.678]]}, "structure_after_r2SCAN": {"cell_angstrom": [10.5, 10.5, 28.0], "elements": "Si O O O O Si O Si O O O O O O O O Si O O O O Si Si O Si Si Si Si O O O O O O O O O Si O O O Si Si O O O Si O Si Si Si Si O O Si O O O O O O O Si Si O O Si Si O Si O O O O O O O Hf O O O O O O Hf Hf Hf Hf Hf Hf Hf O O Hf Hf Hf Hf Hf Hf Hf Hf Hf Hf O O O O O Hf O O O Hf O O Hf O O O O O O O O O O O O O Hf O O Hf O O O O O Hf O O O O O U O Nd Nd O U O O O O O O O", "tags": "0000011001100101111111111000100010000001101111100111010010010100111111102211121211121211122221211111122122122111212211122212221222112222111221121111111111111", "positions_angstrom": [[9.438, 1.567, 7.224], [3.667, 6.087, 7.383], [10.252, 8.343, 5.603], [7.912, 2.169, 7.377], [0.241, 3.894, 8.505], [2.948, 7.993, 13.09], [5.11, 4.026, 13.355], [0.986, 3.529, 7.131], [6.335, 0.138, 7.138], [8.182, 6.742, 12.495], [5.627, 10.5, 11.077], [3.45, 8.221, 8.906], [4.907, 9.695, 5.246], [1.738, 2.173, 10.41], [9.073, 8.654, 8.102], [1.496, 8.458, 13.55], [1.526, 5.662, 11.663], [7.99, 0.946, 10.466], [1.164, 5.684, 10.11], [6.046, 9.669, 13.608], [3.677, 9.247, 12.289], [6.241, 6.756, 10.571], [9.061, 2.964, 13.694], [2.655, 6.709, 12.032], [10.282, 5.074, 9.509], [6.342, 1.71, 7.493], [2.511, 9.424, 8.316], [1.383, 8.343, 5.807], [8.548, 10.371, 12.856], [2.467, 2.821, 7.254], [5.47, 8.047, 7.187], [5.261, 2.635, 6.677], [8.372, 4.381, 13.282], [9.355, 0.16, 6.443], [1.267, 4.969, 6.457], [10.402, 2.577, 6.368], [9.43, 6.233, 8.843], [3.481, 10.419, 5.658], [10.253, 1.352, 8.618], [1.82, 10.304, 9.426], [5.223, 6.429, 9.381], [2.72, 5.62, 6.137], [5.371, 3.868, 11.754], [9.323, 4.673, 10.802], [5.904, 1.771, 9.063], [5.75, 7.83, 11.714], [2.676, 2.898, 11.522], [7.583, 8.795, 5.858], [6.082, 9.27, 6.323], [6.417, 1.302, 10.512], [5.274, 9.362, 12.177], [9.025, 7.699, 9.407], [2.229, 6.995, 5.373], [10.447, 0.333, 11.061], [9.071, 9.065, 6.514], [2.196, 9.582, 5.088], [1.807, 4.143, 12.128], [1.453, 8.596, 7.413], [3.56, 4.339, 5.47], [7.473, 7.446, 9.848], [3.37, 10.364, 7.298], [9.89, 8.144, 10.654], [4.518, 7.212, 8.195], [3.714, 2.834, 6.157], [9.442, 2.286, 12.295], [9.815, 6.449, 15.203], [9.05, 0.848, 11.683], [9.044, 5.43, 12.221], [4.008, 3.635, 10.886], [0.793, 0.966, 9.832], [6.299, 2.564, 11.529], [3.457, 1.497, 5.227], [0.594, 10.006, 20.704], [4.098, 2.232, 20.913], [10.408, 3.398, 14.488], [0.264, 1.293, 17.627], [5.644, 0.833, 18.517], [7.597, 0.76, 22.293], [7.261, 3.941, 16.916], [7.592, 10.006, 20.706], [5.878, 3.501, 19.066], [8.07, 6.801, 17.904], [2.323, 3.485, 19.029], [5.844, 7.166, 22.724], [7.565, 4.953, 18.57], [4.096, 0.758, 22.292], [3.877, 2.558, 14.553], [7.368, 10.128, 18.482], [2.4, 7.424, 17.401], [2.345, 8.597, 21.189], [9.346, 3.35, 21.209], [9.343, 4.724, 22.678], [2.346, 1.91, 22.728], [9.443, 7.715, 16.756], [5.845, 8.596, 21.189], [0.694, 10.105, 18.473], [1.959, 2.242, 17.242], [6.06, 2.439, 17.234], [5.77, 7.39, 17.259], [4.124, 4.802, 18.486], [4.109, 10.005, 18.636], [7.594, 6.016, 22.303], [4.094, 6.017, 22.303], [5.891, 8.78, 19.07], [9.344, 7.165, 22.724], [5.844, 9.971, 22.656], [8.863, 9.264, 15.255], [2.343, 4.724, 22.678], [5.846, 3.348, 21.21], [4.096, 6.177, 16.979], [0.772, 8.856, 16.935], [7.724, 1.028, 17.015], [0.594, 6.016, 22.302], [5.784, 6.003, 18.783], [4.093, 4.756, 20.724], [0.596, 0.76, 22.292], [0.965, 4.03, 16.868], [2.635, 4.187, 14.738], [1.914, 6.605, 15.569], [0.594, 4.758, 20.722], [5.845, 4.725, 22.677], [7.595, 4.758, 20.723], [2.333, 8.772, 19.086], [0.595, 2.235, 20.913], [9.348, 9.969, 22.657], [2.344, 7.166, 22.722], [4.188, 3.262, 16.956], [4.095, 7.48, 20.907], [0.594, 7.479, 20.905], [9.345, 8.595, 21.189], [10.77, 6.568, 17.756], [9.36, 4.024, 19.068], [2.347, 3.349, 21.209], [9.346, 1.908, 22.731], [7.595, 7.479, 20.906], [7.597, 2.234, 20.914], [3.196, 2.013, 12.768], [4.074, 7.412, 14.07], [0.693, 4.872, 18.67], [5.848, 1.909, 22.731], [2.346, 9.971, 22.657], [2.465, 6.014, 18.853], [9.257, 9.272, 18.705], [4.09, 10.005, 20.704], [0.913, 5.123, 14.966], [0.142, 5.913, 12.62], [9.874, 8.435, 12.91], [5.961, 6.272, 13.765], [4.04, 8.705, 17.132], [7.34, 0.088, 15.06], [6.719, 6.843, 15.686], [2.598, 0.736, 18.431], [5.631, 1.479, 15.341], [6.777, 9.262, 16.742], [6.176, 5.276, 11.351], [8.145, 1.952, 14.533], [2.623, 1.498, 15.569]]}, "notes_on_the_results": {"known_limit": "Where our DFT code holds a lanthanide's 4f shell in the core, it uses pslibrary's PAW files with an added f projector. That projector was set by agreement with VASP, so a repeat in VASP isn't wholly independent. "}, "run_times": ["melt and quench of 2 cells with the learned potential PET-MAD, 64 runs (157 atoms): 1,991 to 5,179 s each on 4 vCPUs (AMD EPYC, Intel Xeon).", "r²SCAN relaxation in our DFT code, 126 runs (157 atoms): 367 to 2,082 s each on 16 vCPUs (AMD EPYC, Intel Xeon).", "HSE06 single point in our DFT code, 4 runs (157 atoms): 545 to 947 s each on 16 vCPUs (AMD EPYC)."]}